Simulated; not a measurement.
{"formula": "Zr3Sn2Se8", "space_group": "C2/m", "property": "point defect", "of": {"defect": "Nb on Zr's site", "site": ["Zr", "4h", 0, 0.2623, 0.5]}, "method": {"name": "r²SCAN+rVV10 supercell at one k-point, searched from several starting structures in PBEsol, corrected for its size, and set against HSE06's band edges", "program": "VASP 6.6.1, with our DFT code for the band edges and the permittivity, and pydefect 0.10.1 for the correction"}, "notes": ["Charges from +1 to −1 were calculated, in a supercell of 52 atoms whose images lie 10.2 Å apart. There, at one mean-value k-point, away from Γ, VASP relaxed 13 defect structures with PBEsol, and then, with r²SCAN+rVV10, the best at each charge that the defect held. A relaxation stops, often at its first step in the second functional, once it is predicted to gain under 4 meV more in the first or 8 meV in the second, and that gain is counted. One that runs out of steps may have up to 50 meV left. The size correction (after Kumagai and Oba) uses a static permittivity of 35 to 97 by axis. Of two sites it is on the one that is lowest at a charge of +1, by 0.13 eV in PBEsol. Its other charges were started only there, and on another site its levels may differ.", "Where Nb has a partly filled d or f shell, its levels are less sure, since r²SCAN misplaces such a shell.", "Each charge's spin was chosen at a k-point that splits degenerate levels, and in PBEsol unless another came close there, so a higher one may be the true one. Only the nearest neighbours are listed, so longer bonds may be left out."], "caution": "Some of these results are doubtful; see the notes after them.", "values": {"host_band_gap_eV": 0.9, "stable_charges": [1, 0, -1], "transition_levels": [{"charges": "+1/0", "above_valence_band_eV": 0.47, "below_conduction_band_eV": 0.43}, {"charges": "0/-1", "above_valence_band_eV": 0.71, "below_conduction_band_eV": 0.19}], "formation_energy_with_fermi_level_at_valence_band_top_eV": {"+1": 0.12, "0": 0.6, "-1": 1.31}, "formation_energy_with_fermi_level_in_mid_gap_eV": 0.57, "growth_for_these_energies": {"favours_the_defect": "most", "chemical_potentials_from_elements_at_0_K_eV": {"Nb": -2.3, "Zr": -3.98}, "in_equilibrium_with": ["the phases into which the crystal would decompose, in its place", "solid ZrSe₂ from the Materials Project", "solid NbSe₂ from the Materials Project"]}, "unpaired_electrons": {"+1": 0, "0": 1, "-1": 2}, "capture_of_a_carrier": {"charge_before": 0, "captures": "hole", "zero_phonon_line_eV": 0.47, "relaxation_energy_eV": 0.24, "mean_phonon_energy_meV": 19, "huang_rhys_factor": 12.6, "classical_barrier_to_nonradiative_capture_eV": 0.05, "emission_peak_if_radiative_eV": null, "emission_width_at_300_K_eV": null}}, "structure": {"cell": {"a": 14.494, "b": 7.68, "c": 6.749, "beta": 107.25}, "sites": [["Zr", "2a", 0, 0, 0], ["Zr", "4h", 0, 0.2623, 0.5], ["Sn", "4i", 0.2513, 0, 0.8341], ["Se", "4i", 0.1093, 0, 0.3982], ["Se", "4i", 0.3835, 0, 0.5614], ["Se", "8j", 0.1119, 0.2426, 0.9013]], "relaxed_in": "r²SCAN+rVV10", "starting_structure": "a calculated one from the Alexandria database"}, "ground_state": {"method": "r²SCAN+rVV10", "program": "our DFT code", "energy_above_hull_meV_per_atom": 82, "magnetic_order": "none"}, "notes_on_the_results": {"notes": ["Aligned by the mean electrostatic potential, HSE06's valence-band top lies 0.14 eV below r²SCAN+rVV10's, and its conduction-band bottom 0.17 eV above r²SCAN+rVV10's, whose gap is 0.59 eV with the supercell's settings. These values leave out spin–orbit coupling, which hardly changes the ground state's gap. Unless it is said below, a deep level stays put while those edges move, so its depth changes by that edge's shift.", "At a charge of +1, it has 6 Se at 2.44 to 2.80 Å, where Zr had 6 Se at 2.60 to 2.77 Å. At a charge of 0, with one unpaired electron and 67% of the atoms' spin on one Nb, it has 6 Se at 2.52 to 2.79 Å, where Zr had 6 Se at 2.60 to 2.77 Å. At a charge of −1, with two unpaired electrons and 71% of the atoms' spin on one Nb, it has 6 Se at 2.54 to 2.77 Å, where Zr had 6 Se at 2.60 to 2.77 Å.", "These energies put the crystal 82 meV per atom above its competing phases of other formulas, so it is taken as level with them, which narrows the chemical potentials' range or fixes them.", "At a charge of 0 the defect can capture a hole from the valence-band top, which frees 0.47 eV. The atoms then move, by 2.4 amu^½ Å in mass-weighted distance, and give 0.24 eV to phonons, so the emission peaks at 0.23 eV. Of that relaxation, 0.09 eV is the correction for the cell's size, mostly for the ions' polarisation beyond it. The motion and its forces are only those within the cell. By the forces that set off that motion, the phonons' mean energy is 19 meV, and so the Huang–Rhys factor is 13. That makes the band 0.16 eV wide at half its height in the cold, and 0.27 eV at 300 K. The two states' parabolas cross 0.05 eV up, which is the classical barrier to capture without light. Any error in HSE06's gap passes into these energies. Stiff modes rule the phonons' mean energy, so the Huang–Rhys factor is a lower bound. By these energies so much of what the capture frees goes to phonons that it would hardly give light, so its peak and width are only for information. In our tests in GaN, this method's emission peaks were 0.15 to 0.9 eV too low.", "No growth is in equilibrium with so unstable a crystal. Its own atoms' chemical potentials are on average 0.08 eV higher than those that are used, and one element's may be many times that, which would shift the formation energies, but not the levels.", "The remaining notes are on the crystal's structure and ground state.", "At its size, the gap in r²SCAN+rVV10 is typically 20 to 40% too narrow, by our tests, and can be under half the real one."], "on_the_method": {"known_error": "Twenty donors' levels were 0.15 eV from measured ones on average, but the seven deeper than 0.1 eV were 0.4 off and the worst 1.4; formation energies were 0.5 eV off for Schottky and Frenkel pairs, nearly all in halides, and a like calculation of neutral oxygen vacancies was 0.8 eV off."}}, "run_times": {"this_property": ["Our DFT code, r²SCAN single point, 2 runs (13 atoms): 13 s (30 k-points) and 20 s (120 k-points) on 4 vCPUs (Intel Xeon).", "Our DFT code, r²SCAN single point with band energies, 2 runs (13 atoms, 72 k-points): 12 s (bands at 37 k-points) and 16 s (bands at 117 k-points) on 16 vCPUs (AMD EPYC).", "Our DFT code, r²SCAN single point with band energies, 2 runs (13 atoms): 17 s (60 k-points, bands at 4 k-points) and 19 s (72 k-points, bands at 17 k-points) on 4 vCPUs.", "Our DFT code, HSE06 single point with band energies (13 atoms, 48 k-points, bands at 3 k-points): 7.1 min on 16 vCPUs (Intel Xeon).", "Our DFT code, r²SCAN DFPT Γ-point phonons, permittivity and Born charges with their ground state (13 atoms, 72 k-points, 252-point k-mesh for the density and further k-points of its own for the field's response): 5.4 min on 16 vCPUs (Intel Xeon).", "pydefect, finite-size charge corrections, 15 runs: 2 to 3 s each on 4 vCPUs (AMD EPYC), summing to 32 s.", "Its runs, timed or not, include those on the perfect crystal, and any on an element, but not those behind its hull of competing phases."]}}